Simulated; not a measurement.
{"material": "amorphous SiO₂/largely crystalline HfO₂ with an oxide layer of 50% W and 50% Zr, at 10.9×10¹⁴ cations/cm²", "family": "thinner and thicker dipole layers between amorphous silica and largely crystalline hafnia", "design": {"dopant": "Zr", "codopant": "W", "share": 50, "cations": 12}, "added_cations_1e14_per_cm2": {"W": 5.44, "Zr": 5.44}, "method": "Learned potentials made this structure. NEP89 quenched the two films, and PET-MAD relaxed them, and then, with every mass set to 25 u, melted the middle of the stack at 5000 K, held it at 3200 K for 4.5 ps, cooled it to 1400 K in 9 ps and then to 100 K, and relaxed it. r²SCAN at 500 eV (PAW, Γ point, dipole correction) then relaxed it for up to 12 steps, towards 0.12 eV/Å. Atoms tagged 0 stayed where the potentials put them, and those tagged 2 moved as one body. The undoped stacks' and crystalline oxides' values were calculated beforehand in the DFT code, with the same PAW files. A threshold shift is the vacuum step of a blank, which is the same stack with a layer of HfO₂, less this stack's. The blank's layer has as many cations as this one. What HSE06 adds to the blank is taken from a blank with eight. No cell was tested for whether bonds still join the silica to the hafnia.", "check_against_measurements": "At this dose the method failed its check. With La, Al and Y, mean shifts from the blank were 0.37 V off, where predicting no shift gives 0.29, though the three came out in the measured order. From the stack with no layer, which wasn't the check's zero, they were 0.20 V off. The measured values were interpolated or scaled from other doses, and the other elements and quantities are unchecked at this one. No measured shift was compared for W. No measured shift was compared for Zr.", "limits": "There is no silicon channel, gate metal or fixed charge, and the layer was put at the interface by hand. The potentials have no explicit long-range electrostatics. PET-MAD's energies favour large dipoles more than r²SCAN's do, so it probably exaggerates differences between layers. The slab's free faces can set its gap. The melt's height is fixed by an assumed volume for each oxide, which the added thickness mostly repeats.", "note": "This is one small glass. Its step scatters from glass to glass by 0.6 to 1.2 V, depending on the layer, so only the mean of many is a prediction. A state's shares are as the DFT code divides it among the atoms, and another division would give other shares.", "zero_of_the_shifts": "The blank only adds HfO₂ to HfO₂, which should shift nothing, yet its vacuum step lies 0.41 ± 0.05 V from that of the stack with no layer, for an unknown cause. So the zero of these shifts is unsure by about that much, and those from the blank were mostly more negative than the measured ones. This layer's mean shift is negative from the blank and positive from the stack with no layer, so the calculation doesn't show which way it moves a threshold.", "threshold_shift_of_all_cells_V": {"mean": -0.16, "standard_error": 0.068, "cells": 128, "mean_from_the_stack_with_no_layer": 0.25}, "r2SCAN": {"vacuum_step_hafnia_less_silica_eV": -2.03, "slab_gap_eV": 2.825, "highest_filled_state_shares": {"Si": 0.01, "O": 0.93, "Hf": 0.0, "Zr": 0.05, "W": 0.0}, "lowest_empty_state_shares": {"Si": 0.0, "O": 0.39, "Hf": 0.06, "Zr": 0.0, "W": 0.55}, "threshold_shift_V": 0.682, "largest_force_left_eV_per_angstrom": 0.098, "dopants": {"W": {"effective_coordination_number": 4.8, "oxygen_bond_angstrom": 1.853, "share_of_its_oxygens_on_Si": 0.0, "share_of_its_oxygens_on_Hf": 0.6}, "Zr": {"effective_coordination_number": 4.92, "oxygen_bond_angstrom": 2.054, "share_of_its_oxygens_on_Si": 0.16, "share_of_its_oxygens_on_Hf": 0.24}}, "Si_O_Si_bridges": 46, "oxygens_on_one_Si": 4, "O_O_bonds": 0}, "structure_from_the_learned_potentials": {"cell_angstrom": [10.5, 10.5, 32.0], "elements": "Si O Si Si Si O O O O Si O O Si O O O O O Si O O Si O O Si Si O Si O Si O O O O Si O O Si O Si O O O Si Si O Si Si Si O Si O O O Si O O O O O O O O Si O O O O O Si O O O Hf Hf Hf Hf Hf Hf O Hf O Hf O O O O O Hf Hf O O O O Hf O O O Hf O O O O O Hf O O O O Hf Hf Hf Hf O O O O O O O O Hf O Hf O O O Hf O O O O Hf O O O O Hf O Hf O O Hf O O Zr W O O W O O O O O O O O O W Zr Zr O W O O O O O O O O Zr O O O W O O O Zr O W Zr O O", "tags": "111101100011101111100011001001100010010001111001001111000110010000110111121221211111212122211222211112121211212212112211112112211122112222221222111111111111111111111111111111111111111111", "positions_angstrom": [[8.975, 9.037, 12.099], [8.837, 0.042, 12.656], [6.297, 7.735, 11.89], [2.391, 7.457, 9.601], [8.864, 7.868, 6.49], [10.276, 2.318, 12.096], [1.656, 6.52, 10.683], [5.533, 2.681, 6.827], [7.373, 4.471, 6.187], [2.384, 2.802, 9.043], [1.233, 9.267, 14.861], [9.188, 3.826, 10.368], [5.086, 5.15, 11.806], [10.433, 10.126, 8.718], [4.655, 10.382, 10.885], [8.867, 1.234, 9.943], [8.96, 8.59, 10.482], [3.289, 1.7, 9.752], [7.981, 7.621, 9.593], [9.747, 3.645, 5.538], [7.304, 3.575, 8.632], [9.928, 2.061, 5.919], [6.168, 6.183, 12.368], [10.437, 8.549, 12.61], [4.35, 5.27, 8.947], [6.373, 3.944, 7.338], [2.879, 8.798, 10.291], [0.784, 9.171, 7.706], [3.167, 4.187, 8.828], [1.995, 5.934, 12.163], [1.043, 4.64, 12.284], [6.188, 0.344, 5.809], [8.029, 0.079, 7.654], [1.421, 7.861, 8.392], [1.222, 3.114, 11.758], [2.064, 2.247, 7.58], [4.922, 0.519, 8.161], [6.107, 2.238, 11.947], [10.311, 8.581, 6.569], [8.949, 4.845, 6.32], [3.718, 6.763, 9.027], [1.852, 7.059, 13.313], [7.613, 8.288, 12.647], [8.496, 4.595, 9.165], [4.705, 0.977, 9.722], [1.906, 10.106, 7.023], [2.13, 1.106, 6.446], [9.014, 2.392, 11.032], [5.07, 1.144, 6.661], [5.334, 5.141, 7.679], [3.714, 9.284, 11.582], [4.826, 8.311, 12.254], [5.83, 1.965, 10.359], [8.152, 6.024, 9.807], [7.746, 10.481, 6.048], [3.649, 1.097, 5.863], [9.071, 6.394, 5.815], [5.274, 5.028, 10.222], [5.392, 3.674, 12.365], [9.815, 1.931, 7.548], [0.899, 1.515, 5.448], [5.49, 1.409, 13.149], [9.45, 4.824, 7.877], [9.256, 0.728, 8.486], [8.181, 7.773, 7.975], [7.981, 8.925, 5.608], [3.567, 5.489, 12.203], [7.732, 2.354, 12.008], [8.751, 1.072, 5.331], [1.366, 8.634, 13.393], [6.514, 7.905, 10.263], [1.199, 3.047, 10.108], [6.96, 5.948, 21.075], [7.084, 9.009, 26.24], [3.278, 4.084, 19.497], [8.834, 6.425, 25.141], [5.332, 1.173, 25.138], [3.518, 9.856, 22.517], [5.332, 6.423, 25.142], [5.291, 6.089, 23.026], [7.084, 9.859, 22.532], [5.47, 7.554, 19.066], [6.453, 9.345, 18.783], [0.148, 7.906, 20.948], [1.831, 10.304, 26.609], [8.888, 0.746, 23.077], [0.087, 5.016, 24.662], [1.835, 0.892, 23.09], [0.084, 9.012, 26.241], [1.832, 6.423, 25.145], [0.08, 10.266, 24.656], [0.195, 2.974, 21.434], [1.926, 3.576, 22.791], [3.581, 10.261, 24.654], [0.083, 3.76, 26.242], [7.084, 2.286, 24.85], [1.831, 2.61, 26.666], [7.274, 0.781, 21.164], [7.212, 4.68, 22.619], [7.528, 5.659, 16.169], [8.839, 3.498, 22.908], [8.834, 7.861, 26.668], [4.106, 5.43, 20.842], [5.332, 10.302, 26.611], [5.349, 7.2, 21.105], [0.084, 7.542, 24.85], [1.756, 6.235, 22.909], [5.888, 2.192, 16.9], [8.831, 10.302, 26.615], [5.581, 2.002, 21.13], [8.834, 1.174, 25.14], [3.583, 9.01, 26.239], [0.087, 4.702, 22.48], [1.833, 7.863, 26.669], [5.226, 0.788, 22.833], [9.095, 2.428, 19.416], [7.085, 10.26, 24.655], [3.582, 7.536, 24.853], [2.915, 0.475, 20.973], [8.807, 8.746, 22.478], [5.563, 3.475, 22.788], [3.847, 4.502, 22.679], [0.082, 2.294, 24.848], [8.926, 2.014, 21.447], [4.832, 2.805, 19.276], [7.084, 7.536, 24.851], [8.83, 5.052, 26.612], [0.014, 9.822, 22.599], [3.645, 2.819, 21.447], [8.87, 6.147, 22.97], [5.333, 2.61, 26.665], [3.579, 5.009, 24.659], [8.673, 7.117, 20.962], [1.895, 2.652, 19.706], [7.08, 5.01, 24.657], [3.582, 2.287, 24.851], [5.331, 5.051, 26.615], [3.582, 3.758, 26.242], [8.834, 2.611, 26.668], [1.83, 1.175, 25.137], [7.209, 3.328, 20.878], [5.333, 7.861, 26.665], [7.083, 3.758, 26.24], [1.833, 5.053, 26.621], [2.53, 2.459, 12.37], [7.08, 3.645, 15.779], [6.582, 6.569, 17.402], [1.521, 5.421, 20.676], [8.301, 6.523, 18.965], [4.748, 1.305, 17.93], [8.284, 1.411, 15.964], [2.113, 9.577, 17.379], [2.036, 7.359, 19.198], [3.149, 4.61, 17.682], [6.29, 4.998, 18.434], [9.436, 5.16, 20.765], [0.32, 1.482, 14.753], [5.328, 0.462, 19.643], [8.229, 3.378, 14.284], [1.797, 7.163, 21.168], [8.095, 4.499, 19.267], [1.67, 0.5, 15.859], [7.231, 8.273, 17.271], [8.945, 1.563, 17.71], [5.165, 4.035, 15.146], [5.333, 8.777, 22.505], [5.153, 10.122, 17.379], [0.109, 1.136, 17.417], [2.249, 6.83, 16.231], [2.539, 9.543, 12.664], [8.055, 0.166, 18.412], [3.43, 8.057, 21.154], [3.851, 2.629, 13.905], [0.177, 0.641, 21.124], [2.623, 4.064, 14.676], [1.746, 8.776, 22.671], [1.56, 7.894, 17.511], [3.255, 1.106, 14.93], [10.356, 7.892, 17.43], [5.081, 6.636, 16.458], [9.08, 1.575, 13.992], [3.084, 1.548, 17.464], [1.838, 2.003, 21.438], [3.549, 5.222, 15.884], [7.092, 8.581, 20.695], [8.414, 3.475, 17.433]]}, "structure_after_r2SCAN": {"cell_angstrom": [10.5, 10.5, 32.0], "elements": "Si O Si Si Si O O O O Si O O Si O O O O O Si O O Si O O Si Si O Si O Si O O O O Si O O Si O Si O O O Si Si O Si Si Si O Si O O O Si O O O O O O O O Si O O O O O Si O O O Hf Hf Hf Hf Hf Hf O Hf O Hf O O O O O Hf Hf O O O O Hf O O O Hf O O O O O Hf O O O O Hf Hf Hf Hf O O O O O O O O Hf O Hf O O O Hf O O O O Hf O O O O Hf O Hf O O Hf O O Zr W O O W O O O O O O O O O W Zr Zr O W O O O O O O O O Zr O O O W O O O Zr O W Zr O O", "tags": "111101100011101111100011001001100010010001111001001111000110010000110111121221211111212122211222211112121211212212112211112112211122112222221222111111111111111111111111111111111111111111", "positions_angstrom": [[8.956, 8.878, 12.079], [8.726, -0.138, 12.662], [6.286, 7.576, 11.883], [2.313, 7.306, 9.6], [8.864, 7.868, 6.49], [10.231, 2.154, 12.139], [1.567, 6.205, 10.526], [5.533, 2.681, 6.827], [7.373, 4.471, 6.187], [2.384, 2.802, 9.043], [1.19, 8.83, 14.893], [9.177, 3.748, 10.394], [5.046, 4.969, 11.792], [10.433, 10.126, 8.718], [4.461, 10.217, 10.77], [8.839, 1.192, 9.956], [8.944, 8.536, 10.459], [3.352, 1.766, 9.766], [7.973, 7.56, 9.577], [9.747, 3.645, 5.538], [7.304, 3.575, 8.632], [9.928, 2.061, 5.919], [6.098, 6.034, 12.361], [10.443, 8.478, 12.566], [4.35, 5.27, 8.947], [6.373, 3.944, 7.338], [2.682, 8.515, 10.544], [0.784, 9.171, 7.706], [3.167, 4.187, 8.828], [1.948, 5.72, 12.044], [1.047, 4.417, 12.322], [6.188, 0.344, 5.809], [8.029, 0.079, 7.654], [1.421, 7.861, 8.392], [1.201, 2.895, 11.783], [2.064, 2.247, 7.58], [4.922, 0.519, 8.161], [6.09, 2.1, 11.997], [10.311, 8.581, 6.569], [8.949, 4.845, 6.32], [3.718, 6.763, 9.027], [1.802, 6.871, 13.154], [7.642, 8.058, 12.626], [8.52, 4.547, 9.177], [4.68, 0.901, 9.726], [1.906, 10.106, 7.023], [2.13, 1.106, 6.446], [8.967, 2.323, 11.078], [5.07, 1.144, 6.661], [5.334, 5.141, 7.679], [3.669, 9.136, 11.643], [4.867, 8.249, 12.277], [5.865, 1.762, 10.421], [8.199, 5.978, 9.826], [7.746, 10.481, 6.048], [3.649, 1.097, 5.863], [9.071, 6.394, 5.815], [5.272, 4.903, 10.206], [5.334, 3.51, 12.416], [9.815, 1.931, 7.548], [0.899, 1.515, 5.448], [5.445, 1.174, 13.122], [9.45, 4.824, 7.877], [9.256, 0.728, 8.486], [8.181, 7.773, 7.975], [7.981, 8.925, 5.608], [3.515, 5.321, 12.079], [7.702, 2.292, 12.065], [8.751, 1.072, 5.331], [1.364, 8.427, 13.352], [6.498, 7.791, 10.259], [1.196, 2.931, 10.133], [6.825, 4.758, 21.363], [6.893, 7.76, 26.53], [3.073, 2.984, 19.724], [8.643, 5.176, 25.431], [5.141, -0.076, 25.428], [3.362, 8.657, 22.802], [5.141, 5.174, 25.432], [5.127, 4.857, 23.323], [6.919, 8.676, 22.816], [5.336, 6.534, 19.398], [6.36, 8.342, 19.146], [-0.084, 6.815, 21.314], [1.64, 9.055, 26.9], [8.694, -0.453, 23.344], [-0.104, 3.767, 24.952], [1.641, -0.289, 23.373], [-0.108, 7.763, 26.531], [1.641, 5.174, 25.436], [-0.111, 9.017, 24.947], [0.015, 1.774, 21.706], [1.745, 2.421, 23.022], [3.39, 9.012, 24.944], [-0.108, 2.511, 26.533], [6.893, 1.037, 25.141], [1.64, 1.361, 26.956], [7.1, -0.43, 21.393], [6.998, 3.47, 22.914], [7.49, 4.75, 16.48], [8.636, 2.279, 23.175], [8.643, 6.612, 26.958], [4.076, 4.16, 21.106], [5.141, 9.053, 26.901], [5.207, 5.998, 21.352], [-0.107, 6.293, 25.141], [1.462, 5.036, 23.095], [5.902, 1.191, 17.283], [8.64, 9.053, 26.905], [5.416, 0.844, 21.412], [8.643, -0.075, 25.43], [3.392, 7.76, 26.529], [-0.144, 3.464, 22.806], [1.642, 6.614, 26.959], [5.064, -0.431, 23.116], [8.889, 1.335, 19.66], [6.894, 9.01, 24.945], [3.391, 6.287, 25.143], [2.699, -0.766, 21.252], [8.613, 7.531, 22.893], [5.38, 2.249, 23.106], [3.678, 3.292, 22.942], [-0.108, 1.045, 25.138], [8.762, 0.799, 21.677], [4.677, 1.717, 19.598], [6.893, 6.287, 25.142], [8.639, 3.803, 26.902], [-0.165, 8.613, 22.874], [3.475, 1.556, 21.784], [8.665, 4.914, 23.281], [5.142, 1.361, 26.955], [3.388, 3.76, 24.949], [8.521, 5.972, 21.336], [1.749, 1.476, 19.984], [6.89, 3.761, 24.947], [3.391, 1.038, 25.141], [5.14, 3.802, 26.905], [3.391, 2.509, 26.532], [8.644, 1.362, 26.958], [1.639, -0.074, 25.427], [7.033, 2.161, 21.171], [5.142, 6.612, 26.956], [6.892, 2.509, 26.53], [1.642, 3.804, 26.912], [2.427, 2.126, 12.43], [6.961, 2.741, 16.101], [6.565, 5.576, 17.759], [1.57, 4.403, 20.693], [8.154, 5.426, 19.292], [4.679, 0.286, 18.196], [8.221, 0.697, 16.058], [1.938, 8.799, 17.468], [1.749, 6.708, 19.549], [2.976, 3.594, 17.945], [6.196, 3.927, 18.655], [9.375, 4.046, 21.057], [0.298, 1.055, 15.001], [5.113, -0.629, 19.928], [8.064, 2.807, 14.541], [1.601, 6.063, 21.401], [7.939, 3.389, 19.606], [1.602, -0.087, 16.03], [7.204, 7.281, 17.695], [8.769, 0.624, 17.852], [5.065, 3.15, 15.528], [5.185, 7.566, 22.766], [5.079, 9.102, 17.661], [-0.056, 0.216, 17.588], [2.148, 6.008, 16.639], [2.569, 9.42, 12.806], [7.849, -0.782, 18.501], [3.284, 6.788, 21.506], [3.76, 2.141, 13.981], [-0.031, -0.573, 21.384], [2.717, 3.74, 14.673], [1.59, 7.602, 22.958], [1.382, 7.152, 17.792], [3.12, 0.689, 15.075], [10.19, 7.112, 17.587], [5.052, 5.749, 16.806], [9.135, 1.22, 14.084], [3.045, 0.62, 17.66], [1.673, 0.806, 21.69], [3.509, 4.458, 16.246], [7.009, 7.437, 21.005], [8.351, 2.556, 17.725]]}, "run_times": ["melt and quench of 2 cells with the learned potential PET-MAD, 64 runs (186 atoms): 4,592 to 6,851 s each on 4 vCPUs (AMD EPYC).", "r²SCAN relaxation, 128 runs (186 atoms): 148 to 1,033 s each on 16 vCPUs (AMD EPYC, Intel Xeon).", "HSE06 single point, 4 runs (186 atoms): 611 to 1,264 s each on 16 vCPUs (AMD EPYC, Intel Xeon)."]}